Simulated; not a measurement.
{"formula": "C6H4N2O7", "space_group": "P2_1", "property": "orbital make-up of the electronic states", "method": {"name": "r²SCAN+rVV10, with Löwdin's projections of the states", "program": "our DFT code", "known_error": "In our tests on 61 crystals, our DFT code and VASP agreed within 0.05 eV on a centre and 1 point on a share nine times in ten, but another choice of orbitals often changes a share by 10 to 60% of itself, and typically moves a centre by 0.1 eV, or by 0.3 for an early metal's d and 0.7 for a metal's p."}, "notes": ["Our DFT code projects the states on free atoms' orbitals, made orthogonal by Löwdin's method, and our own script averages over energy, so counts and shares are approximate.", "A shell's centre is the mean energy of the middle 80% of its filled states, over all its element's atoms, and its marks are the means around their 10% and 90% points. Its count includes its share of the bonds, so a formally empty shell has one too.", "Energies are from the valence-band top, and states are counted down to −12 eV. A shell may have gaps between its marks, so its centre is a mean and needn't be a level. Weight in a distant band can pull a mark far out, and the centre too.", "The shares of the highest filled and the lowest empty state are means over any states that are degenerate with them. Those within 0.3 eV can differ, since a flatter band nearby can outweigh that state.", "The rest of the states lies in shells that aren't named, such as most elements' outer s, or in no orbital, as between the atoms.", "The remaining notes are on the crystal's structure and ground state.", "In a crystal of molecules, the gap in r²SCAN+rVV10 was typically 35 to 45% narrower than by G₀W₀ in our tests."], "caution": "Some of these results are doubtful; see the notes after them.", "values": {"filled_shells": {"C 2p": {"electrons_per_atom": 2.4, "centre_eV": -5.29, "lower_mark_eV": -9.6, "upper_mark_eV": -0.5}, "H 1s": {"electrons_per_atom": 0.4, "centre_eV": -7.33, "lower_mark_eV": -10.8, "upper_mark_eV": -4.0}, "O 2p": {"electrons_per_atom": 4.4, "centre_eV": -4.16, "lower_mark_eV": -8.8, "upper_mark_eV": -1.2}, "N 2p": {"electrons_per_atom": 1.9, "centre_eV": -7.84, "lower_mark_eV": -8.7, "upper_mark_eV": -6.1}}, "shares_within_0.3_eV_of_the_valence_band_top_percent": {"C 2p": 64, "O 2p": 34, "N 2p": 1, "the rest": 1}, "shares_within_0.3_eV_of_the_conduction_band_bottom_percent": {"O 2p": 48, "N 2p": 29, "C 2p": 20, "the rest": 2}, "shares_of_the_highest_filled_state_percent": {"C 2p": 67, "O 2p": 31, "N 2p": 1, "the rest": 1}, "shares_of_the_lowest_empty_state_percent": {"O 2p": 48, "N 2p": 29, "C 2p": 21, "the rest": 2}}, "structure": {"cell": {"a": 6.384, "b": 4.774, "c": 11.51, "beta": 92.25}, "sites": [["C", "2a", 0.0629, 0, 0.3616], ["C", "2a", 0.0872, 0.3757, 0.2128], ["C", "2a", 0.115, 0.7987, 0.8305], ["C", "2a", 0.1346, 0.433, 0.6822], ["C", "2a", 0.1761, 0.2243, 0.3102], ["C", "2a", 0.2229, 0.5714, 0.7781], ["H", "2a", 0.2211, 0.2643, 0.6436], ["H", "2a", 0.2843, 0.9129, 0.4694], ["H", "2a", 0.3284, 0.595, 0.2084], ["H", "2a", 0.4441, 0.5915, 0.8901], ["O", "2a", 0.1291, 0.1485, 0.9684], ["O", "2a", 0.1404, 0.8474, 0.4491], ["O", "2a", 0.19, 0.5791, 0.1647], ["O", "2a", 0.3866, 0.8574, 0.9645], ["O", "2a", 0.408, 0.4828, 0.8174], ["O", "2a", 0.456, 0.1627, 0.4383], ["O", "2a", 0.4738, 0.4967, 0.3131], ["N", "2a", 0.2115, 0.9443, 0.926], ["N", "2a", 0.3746, 0.2967, 0.3554]], "relaxed_in": "r²SCAN+rVV10", "starting_structure": "a measured one from the Crystallography Open Database"}, "ground_state": {"method": "r²SCAN+rVV10", "program": "our DFT code", "energy_above_hull_meV_per_atom": 500, "magnetic_order": "none"}, "notes_on_the_results": {"notes": ["What a shell has below the lowest energy that is counted, as in the 2s bands of N, O and F, is left out, so its count can be short. That limit may run through a band here, so the marks and centres of H 1s may depend on it."]}, "run_times": {"this_property": ["Our DFT code, r²SCAN+rVV10 single point with density of states (38 atoms, 72 k-points, 540-point k-mesh for the density of states): 73 s on 16 vCPUs (AMD EPYC)."]}}